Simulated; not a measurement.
{"formula": "CaSbO2Cl", "space_group": "Cmcm", "property": "band gap", "method": {"name": "HSE06, without phonons or spin–orbit coupling, but for the values that name the coupling", "program": "dft", "known_error": "In our tests on crystals other than halides to which it gave 4 to 6 eV, HSE06 missed 14 measured band gaps by 0.4 eV on average, nearly always too narrow, and 28 edges of absorption by as much, either way."}, "notes": ["HSE06's band edges were sought on its k-mesh, at points where the ground state's bands lie at or near their edges, and where its own levels pointed to a narrower gap. So a place that symmetry doesn't fix is usually taken from those bands, and is only rough.", "The change that spin–orbit coupling makes to the gap is from HSE06 made self-consistent with it.", "Coordinates of k are in the reciprocal axes of the conventional cell."], "caution": "The crystal's structure or ground state is in some doubt; see the notes after the results.", "structure": {"cell": {"a": 5.518, "b": 11.613, "c": 5.377}, "sites": [["Ca", "4c", 0, 0.1104, 0.25], ["Sb", "4c", 0, 0.4182, 0.25], ["O", "8e", 0.2683, 0, 0], ["Cl", "4c", 0, 0.758, 0.25]], "relaxed_in": "r²SCAN", "starting_structure": "a calculated one from the Open Quantum Materials Database"}, "values": {"band_gap_eV": 4.38, "gap_type": "indirect", "valence_top_at": "near k = (0.51, 0, 0.12)", "conduction_bottom_at": "near k = (0.33, 0, 0)", "least_direct_gap_eV": 4.51, "least_direct_gap_at": "zone-boundary point k = (0.5, 0.5, 0)", "band_gap_with_spin_orbit_eV": 4.35, "least_direct_gap_with_spin_orbit_eV": 4.48}, "ground_state": {"method": "r²SCAN", "program": "dft", "energy_above_hull_meV_per_atom": 11, "band_gap_eV": 3.8, "band_gap_with_spin_orbit_eV": 3.77, "magnetic_order": "none"}, "notes_on_the_results": {"notes": ["At their nearest, the two edges' k-points lie 0.24 Å⁻¹ apart.", "The remaining notes are on the crystal's structure and ground state.", "The crystal lies 11 meV per atom above another structure of this formula, one from OQMD in space group P2_1/m."]}, "run_times": {"this_property": ["HSE06 single point with band energies, 2 runs (10 atoms): 11 s (3×3×3 k-mesh, bands at 3 k-points) and 13 s (36 k-points, bands at 5 k-points) on 16 vCPUs (Intel Xeon).", "HSE06+SOC single point with band energies (10 atoms, 3×3×3 k-mesh, bands at 3 k-points): 57 s on 16 vCPUs (Intel Xeon).", "Together these used 22 vCPU-minutes."]}}